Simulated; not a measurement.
{"formula": "RbAgMoO4", "space_group": "P2_1/m", "property": "band gap", "method": {"name": "HSE06, without phonons or spin–orbit coupling, but for the values that name the coupling", "program": "dft"}, "notes": ["Coordinates of k are in the reciprocal axes of the conventional cell."], "structure": {"cell": {"a": 6.227, "b": 6.648, "c": 6.965, "beta": 110.16}, "sites": [["Rb", "2e", 0.2219, 0.25, 0.4994], ["Ag", "2e", 0.4402, 0.25, 0.0839], ["Mo", "2e", 0.8031, 0.25, 0.877], ["O", "2e", 0.0796, 0.25, 0.8572], ["O", "2e", 0.817, 0.25, 0.1371], ["O", "4f", 0.3511, 0.5369, 0.2514]], "relaxed_in": "r²SCAN", "starting_structure": "a calculated one from the Alexandria database"}, "values": {"band_gap_eV": 4.17, "gap_type": "direct", "valence_top_at": "Γ", "conduction_bottom_at": "Γ", "least_direct_gap_eV": 4.17, "band_gap_with_spin_orbit_eV": 4.14}, "ground_state": {"method": "r²SCAN", "program": "dft", "energy_above_hull_meV_per_atom": 33, "band_gap_eV": 3.07, "magnetic_order": "none"}, "notes_on_the_results": {"notes": ["The valence bands are as high at the zone-boundary point k = (0, 0, 0.5), to within 0.01 eV.", "The gap with spin–orbit coupling is HSE06's, less the 0.03 eV that the coupling takes from the gap in r²SCAN on this structure."], "on_the_method": {"known_error": "In our tests on 35 oxides of early transition metals to which it gave over 4 eV, HSE06's gap was always wider than the measured one, mostly an edge of absorption, by 1.0 eV on average."}}, "run_times": {"this_property": ["HSE06 single point with band energies (14 atoms, 3×3×3 k-mesh, bands at 9 k-points): 35 s on 16 vCPUs (Intel Xeon).", "r²SCAN+SOC single point with band energies (14 atoms, 36 k-points, with a search for the band edges over many further k-points): 19 s on 16 vCPUs (Intel Xeon).", "Together these used 14 vCPU-minutes.", "Of these, the runs added for a study of the band edges with spin–orbit coupling (methods run: r²SCAN+SOC) used 5.1 vCPU-minutes.", "A calculation may also rest on runs that weren't added for it."]}}